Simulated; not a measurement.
{"formula": "Ba2SeBr2", "space_group": "R-3m", "property": "one free layer's structure and bands, and the energy to peel it off the crystal", "method": {"name": "r²SCAN+rVV10, with HSE06 for the gap that is marked so", "program": "dft", "known_error": "In our tests its exfoliation energies lay within the wide scatter of measurements for three crystals and 35% under the one measurement for a fourth, the gaps of 11 monolayers were on average a fifth narrower than tunnelling spectra give on a substrate (which itself narrows them), and the ionisation energies of three dichalcogenides were within 0.15 eV of the usual values on a substrate, so that with the narrow gaps their affinities came out 0.4 to 0.6 eV too large, while wide-gap BN's ionisation energy was 1.5 eV too small. Those tests were all without HSE06."}, "notes": ["The layer's values leave out spin–orbit coupling.", "The shortest contact between the crystal's layers is Br–Br.", "The layer was relaxed with about 14 Å of vacuum between its images, keeping its symmetry, and wasn't tested for distortions or unstable vibrations. Its cell is converged to about 0.3% by its stress, with any steps made between relaxations in fixed cells.", "The space group and the ground state are the bulk crystal's, as are the sizes of the errors in the later notes, though their warnings about the method hold for the layer too.", "The remaining notes are on the crystal's structure and ground state.", "The gap in r²SCAN+rVV10 is typically 20 to 30% too narrow, by our tests."], "caution": "Some of these results are doubtful; see the notes after them.", "structure": {"free_layer": {"layer_group_in_its_standard_setting": "p-3m1", "cell": {"a": 4.779, "b": 4.779, "gamma": 120.0}, "columns": ["element", "x", "y", "height_Å"], "atoms": [["Ba", 0.6667, 0.3333, -1.879], ["Ba", 0.3333, 0.6667, 1.879], ["Se", 0.0, 0.0, 0.0], ["Br", 0.3333, 0.6667, -3.492], ["Br", 0.6667, 0.3333, 3.492]], "relaxed_in": "r²SCAN+rVV10"}, "bulk_crystal": {"cell": {"a": 4.791, "c": 29.468}, "sites": [["Ba", "6c", 0, 0, 0.3968], ["Se", "3a", 0, 0, 0], ["Br", "6c", 0, 0, 0.2157]], "relaxed_in": "r²SCAN+rVV10", "starting_structure": "a calculated one from the Alexandria database"}}, "values": {"exfoliation_energy_meV_per_Å2": 9.5, "exfoliation_energy_meV_per_atom": 38, "exfoliation_energy_from_a_better_stacking_meV_per_Å2": 13.4, "layer_band_gap_eV": 3.61, "layer_gap_is_direct": false, "layer_least_direct_gap_eV": 3.76, "layer_valence_top_at": "Γ", "layer_conduction_bottom_at": "M", "layer_band_gap_hse06_eV": 4.16, "layer_ionisation_energy_eV": 6.9, "layer_electron_affinity_eV": 3.29, "layer_magnetic_order": "none", "layer_thickness_between_outermost_nuclei_Å": 6.98, "layer_strain_when_freed_percent": -0.3, "layer_spacing_in_the_crystal_Å": 9.82, "shortest_contact_between_layers_Å": 4.0}, "ground_state": {"method": "r²SCAN+rVV10", "program": "dft", "energy_above_hull_meV_per_atom": 98, "magnetic_order": "none"}, "notes_on_the_results": {"notes": ["By an estimate from runs of rigid layers, the crystal would gain 3.9 meV/Å² by sliding its layers to another stacking.", "Where the edges lie is less sure than the gap, since other valleys may come close.", "In HSE06, by the DFT code, at the same positions and without spin–orbit coupling, the layer's gap is 4.16 eV, indirect by 0.17 eV. The crystal's gap in HSE06 is 4.07 eV."]}, "run_times": {"this_property": ["r²SCAN+rVV10 single point, 7 runs (5 atoms): from 7 s to 15 s (both of those: 75 k-points) on 4 vCPUs (Intel Xeon), summing to 67 s.", "r²SCAN+rVV10 relaxation in a fixed cell, 3 runs (5 atoms, 25 k-points, cell with vacuum): from 11 s (4 steps) to 15 s (3 steps) on 4 vCPUs (Intel Xeon), summing to 40 s.", "r²SCAN+rVV10 single point with band energies, 3 runs (5 atoms, 25 k-points, cell with vacuum): from 20 s (bands at 44 k-points) to 28 s (bands at 53 k-points) on 4 vCPUs (Intel Xeon), summing to 69 s.", "HSE06 single point with band energies (5 atoms, 16 k-points, bands at 2 k-points, cell with vacuum): 21 s on 16 vCPUs (Intel Xeon).", "HSE06 single point (5 atoms, 32 k-points): 8 s on 16 vCPUs (Intel Xeon).", "Together these used 19 vCPU-minutes."]}}